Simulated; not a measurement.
{"formula": "Sc3AsO7", "space_group": "C222_1", "property": "large polarons", "method": {"name": "r²SCAN, by Fröhlich's model and Feynman's solution of it, from the band masses, the Born charges and the vibrations at Γ", "program": "dft", "known_error": "In our tests on six simple semiconductors and halides, the electrons' coupling lay within 20% of the value that follows from measurements in five (listed by Devreese, arXiv:cond-mat/0004497) and was half of it in CuCl (whose measured phonon we took from memory), and holes, edges of d or f bands and compounds of Pb, Bi or Po weren't tested."}, "notes": ["Spin–orbit coupling is left out. Where an edge is made of the levels of As, other than s levels, it can change that carrier's mass severalfold, and the other values change with the mass.", "Masses are in electron masses, at the polar phonons' energy from each band edge, and α is the Fröhlich coupling. The model leaves out short-range forces, which can trap a carrier whatever its α.", "Here k is in the reciprocal vectors of the cell that is given.", "The remaining notes are on the crystal's structure and ground state.", "The gap in r²SCAN is typically 20 to 30% too narrow, by our tests."], "structure": {"cell": {"a": 6.989, "b": 9.729, "c": 6.885}, "sites": [["Sc", "4a", 0.0318, 0, 0], ["Sc", "8c", 0.2326, 0.268, 0.7546], ["As", "4a", 0.5018, 0, 0], ["O", "4b", 0, 0.1285, 0.25], ["O", "4b", 0, 0.5646, 0.25], ["O", "4b", 0, 0.8576, 0.25], ["O", "8c", 0.1806, 0.3718, 0.0362], ["O", "8c", 0.1964, 0.3775, 0.4708]], "relaxed_in": "r²SCAN", "starting_structure": "a calculated one from the Alexandria database"}, "values": {"electron_frohlich_coupling": 3.14, "electron_polaron_binding_meV": 251, "electron_polaron_mass_m_e": 3.3, "hole_frohlich_coupling": 2.97, "hole_polaron_binding_meV": 236, "hole_polaron_mass_m_e": 2.8, "mean_longitudinal_polar_phonon_meV": 76}, "ground_state": {"method": "r²SCAN", "program": "dft", "energy_above_hull_meV_per_atom": 18, "magnetic_order": "none"}, "notes_on_the_results": {"notes": ["ε∞ is 4.46 and ε₀ is 21.2, and 1/ε∞ − 1/ε₀, as a mean over directions, is 0.177. The longitudinal polar modes that screen most lie between 46 and 98 meV.", "Electrons, at Γ: the conductivity mass is 1.6, and α uses ⟨√m⟩² = 1.7. Summed over the polar modes, α is 3.14, and with a mean phonon of 76 meV the length √(ħ/2mω) is 5.4 Å. The polaron is bound by 251 meV, and its mass is 3.3. By direction and band, the masses run from about 1.1 to 3.6 or more, so one mass stands for them only roughly. So heavy a carrier, with so short a length, may really be a small polaron, which this model doesn't describe.", "Holes, at the zone-boundary point k = (0, 1, 0): the conductivity mass is 1.4, and α uses ⟨√m⟩² = 1.5. Summed over the polar modes, α is 2.97, and with a mean phonon of 76 meV the length √(ħ/2mω) is 5.8 Å. That is only a few atomic spacings, so the model's values are rough, and the carrier may well trap itself and hop. The polaron is bound by 236 meV, and its mass is 2.8. By direction and band, the masses run from about 0.82 to 2.5 or more, so one mass stands for them only roughly."]}, "run_times": {"this_property": ["r²SCAN DFPT Γ-point phonons, permittivity and Born charges with their ground state (22 atoms, 48 k-points, further k-points of its own for the field's response): 60 s on 16 vCPUs (AMD EPYC).", "r²SCAN single point with band energies, 2 runs (22 atoms, 48 k-points, bands at 56 k-points): 12 to 13 s each on 16 vCPUs (AMD EPYC).", "Together these used 23 vCPU-minutes."]}}